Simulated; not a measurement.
{"formula": "Hf5ZrFe4", "space_group": "P4/mmm", "property": "magnetic ground state among collinear orders", "method": {"name": "r²SCAN", "program": "dft", "known_error": "On metals of V to Ni other than oxides and halides in our tests, it told rightly whether a magnet has a net moment or is an antiferromagnet in 82 of 96, made strong magnets' net moments 14% too large on average, and gave moments to 13 of 22 that have no magnetic order. Its competing phases and elements may have used any of our builds. Put on one zero, their energies agreed within 0.13 meV per atom in nine of ten, but about one magnetic run in fifty ended in another state."}, "notes": ["The moments are spins alone, and a site's is that within a sphere whose radius is about 0.4 of its atom's shortest bond.", "A label such as Hf3 counts that element's sites, in the structure's order.", "The values with spin–orbit coupling rest on a further run, with no atom moved and the spins started along c. All the others leave it out.", "r²SCAN puts the magnetic metals Cr, Fe and Co too low in energy beside many of their compounds, so one that has been made can seem unstable, most of all where that element is among its competing phases.", "Plain r²SCAN's moments in the antiferromagnetic metals that we tested were about right where the measured ones are large, but 1 to 2 μB too high where those are about 2 μB or less. Plain r²SCAN also gives moments, small or large, to many metals that have no magnetic order."], "caution": "Some of these results are doubtful; see the notes after them.", "values": {"magnetic_order": "antiferromagnetic", "kind_of_order_is_decided_in_this_method": true, "net_moment_μB_per_formula_unit": 0.0, "site_moments_μB": {"Hf3": [0.15, -0.15], "Zr": [0.03, -0.03], "Fe1": [1.11, -1.11], "Fe2": [1.25, -1.25]}, "with_spin_orbit": {"sizes_of_spin_moments_μB": {"Hf": {"from": 0.0, "to": 0.17}, "Fe": {"from": 1.06, "to": 1.25}}}, "without_it_on_the_same_k_points": {"sizes_of_spin_moments_μB": {"Hf": {"from": 0.0, "to": 0.18}, "Fe": {"from": 1.07, "to": 1.24}}}, "list_of_orders": [{"order": "the ground state's order (spins opposed in all of the Fe1–Fe1 pairs at 3.10 Å, all of the Fe1–Fe2 pairs at 3.13 Å, none of the Fe1–Fe1 pairs at 3.16 Å and none of the Fe2–Fe2 pairs at 7.53 Å)", "energy_meV_per_magnetic_atom": -6.6}, {"order": "spins opposed in none of the Fe1–Fe1 pairs at 3.10 Å, none of the Fe1–Fe2 pairs at 3.13 Å, half of the Fe1–Fe1 pairs at 3.16 Å and none of the Fe2–Fe2 pairs at 7.53 Å", "energy_meV_per_magnetic_atom": -2.9}, {"order": "spins opposed in all of the Fe1–Fe1 pairs at 3.10 Å, all of the Fe1–Fe2 pairs at 3.13 Å, none of the Fe1–Fe1 pairs at 3.16 Å and all of the Fe2–Fe2 pairs at 7.53 Å", "energy_meV_per_magnetic_atom": -2.3}, {"order": "parallel spins (0.2 to 1.2 μB on Fe)", "energy_meV_per_magnetic_atom": 0}]}, "structure": {"cell": {"a": 3.174, "c": 16.811}, "sites": [["Hf", "1a", 0, 0, 0], ["Hf", "2g", 0, 0, 0.1841], ["Hf", "2g", 0, 0, 0.3674], ["Zr", "1d", 0.5, 0.5, 0.5], ["Fe", "2h", 0.5, 0.5, 0.0926], ["Fe", "2h", 0.5, 0.5, 0.2784]], "relaxed_in": "r²SCAN", "starting_structure": "a calculated one from the Alexandria database"}, "ground_state": {"method": "r²SCAN", "program": "dft", "energy_above_hull_meV_per_atom": 78}, "notes_on_the_results": {"notes": ["By their coarse meshes of k-points, the list's energies can be several meV off.", "Spins are opposed in all of the Fe1–Fe1 pairs at 3.11 Å and in all of the Fe1–Fe2 pairs at 3.12 Å.", "This is the lowest state found from 34 collinear starts. The list's distances and energies, per Fe, are from rougher runs with fewer k-points, on the structure relaxed from parallel spins. With the two compared states relaxed and with the full k-points, this state lies 10.0 meV per Fe below the state whose large Fe spins are parallel. The list leaves out further states, from −1.7 up."]}}